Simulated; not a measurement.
{"formula": "Cs2BaNb2O7", "space_group": "C2/m", "property": "Bader charges", "method": {"name": "r²SCAN, with Bader's analysis of the density", "program": "our DFT code", "known_error": "In our tests on over 100 crystals, our DFT code's and VASP's mean charges of an element differed by 0.01 e in the median, and by about 0.3 e at most, in perchlorates, where our DFT code's match a calculation with all the electrons."}, "notes": ["Sites are numbered by element in the order of the structure's list, and are given only where an element's atoms differ by 0.05 e or more.", "A Bader charge is not an oxidation state: in a salt it's usually smaller, and in an alloy it also counts how the atoms share the space.", "Our own script averages the atoms' charges, and gives any maximum of the density on a bond between two like atoms of a non-metal or metalloid to those atoms.", "The remaining notes are on the crystal's structure and ground state.", "The gap in r²SCAN is typically 20 to 30% too narrow, by our tests."], "structure": {"cell": {"a": 5.794, "b": 5.781, "c": 12.295, "beta": 103.34}, "sites": [["Cs", "4i", 0.1928, 0, 0.3811], ["Ba", "2a", 0, 0, 0], ["Nb", "4i", 0.3927, 0, 0.8217], ["O", "2b", 0, 0.5, 0], ["O", "4i", 0.3402, 0, 0.6687], ["O", "8j", 0.1741, 0.2482, 0.834]], "relaxed_in": "r²SCAN", "starting_structure": "a calculated one from the Alexandria database"}, "values": {"mean_charges_e": {"Cs": 0.85, "Ba": 1.59, "Nb": 2.81, "O": -1.27}, "charges_of_unlike_sites_e": {"O1": -1.36, "O2": -1.21, "O3": -1.28}, "mean_basin_volumes_Å3": {"Cs": 32.1, "Ba": 21.0, "Nb": 9.2, "O": 13.8}}, "ground_state": {"method": "r²SCAN", "program": "our DFT code", "energy_above_hull_meV_per_atom": 0, "magnetic_order": "none"}, "run_times": {"this_property": ["Our DFT code, r²SCAN single point with Bader charges (12 atoms, 192 k-points): 36 s on 4 vCPUs (Intel Xeon)."]}}